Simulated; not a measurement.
{"material": "amorphous W₈₀La₂₀", "nominal_atomic_percent": {"La": 20.0, "W": 80.0}, "how_its_cells_were_made": "The learned potential PET-MAD-S 1.6 cooled 6 melts of about 100 atoms (starting temperature 2800 to 2900 K) at 22 to 66 K/ps, with its pressure corrected to DFT's, to 45% of their starting temperature, and then to 300 K in a few ps. VASP, in r²SCAN at one k-point, without spin, then relaxed each glass's atoms and volume at 0 K. So fast a quench leaves more disorder than a real glass has, and the composition may really crystallise or unmix.", "caution": "Some of these results are doubtful; see the notes after them.", "cell": "Number 1 of 6. One cell's values scatter about the glass's.", "atoms_in_the_cell": {"La": 20, "W": 80}, "structure": {"method": "A learned potential's quench, relaxed in r²SCAN by VASP.", "cubic_cell_side_angstrom": 12.744, "positions_angstrom": {"La": [[2.89, 5.11, 6.9], [4.57, 9.69, 5.94], [5.35, 1.22, 0.26], [4.35, 5.26, 12.4], [7.54, 8.12, 9.48], [7.14, 11.04, 9.67], [1.87, 8.24, 0.63], [2.42, 7.42, 9.43], [10.28, 9.55, 10.9], [4.55, 10.86, 2.61], [6.4, 4.22, 1.98], [3.27, 5.3, 3.48], [6.08, 7.05, 3.7], [2.61, 11.99, 12.37], [7.79, 7.11, 0.47], [1.56, 8.24, 5.14], [11.35, 6.97, 0.65], [6.91, 10.61, 0.17], [5.73, 6.68, 7.2], [3.92, 10.21, 9.73]], "W": [[12.56, 6.25, 7.17], [2.28, 2.66, 0.76], [10.91, 0.23, 6.66], [12.23, 6.61, 10.14], [7.85, 0.99, 11.12], [8.96, 3.05, 3.76], [11.8, 1.8, 9.16], [5.14, 3.37, 5.15], [8.44, 12.31, 6.93], [2.19, 11.74, 5.02], [1.06, 5.27, 1.94], [12.34, 10.82, 5.74], [0.63, 2.1, 11.32], [10.83, 1.69, 2.26], [12.43, 8.89, 8.16], [6.58, 1.4, 3.19], [10.53, 1.85, 11.98], [9.98, 10.32, 7.66], [10.45, 4.78, 5.76], [7.89, 3.68, 11.97], [7.27, 9.7, 3.44], [1.61, 12.66, 9.54], [10.95, 8.48, 5.88], [11.32, 4.17, 11.13], [4.1, 4.43, 9.36], [0.61, 4.69, 4.89], [11.5, 2.46, 4.98], [3.19, 2.49, 10.94], [9.51, 6.01, 10.54], [9.39, 0.6, 4.42], [1.05, 10.92, 2.75], [1.61, 10.54, 7.59], [5.87, 2.85, 10.29], [0.02, 3.3, 7.06], [12.05, 11.55, 8.66], [4.5, 0.5, 4.98], [11.14, 11.72, 2.7], [9.98, 12.28, 0.14], [7.01, 1.68, 5.78], [9.68, 9.98, 1.56], [6.57, 3.75, 7.78], [3.95, 2.33, 2.95], [8.81, 6.89, 5.75], [7.97, 9.47, 6.03], [1.23, 4.97, 12.0], [9.72, 10.76, 4.7], [0.01, 0.38, 4.16], [4.59, 2.2, 7.47], [2.39, 0.4, 2.71], [2.29, 2.21, 5.34], [9.33, 8.18, 3.48], [9.36, 2.52, 6.97], [0.91, 2.64, 3.02], [7.57, 4.55, 5.39], [8.21, 12.09, 2.41], [12.34, 3.43, 0.72], [10.29, 7.32, 8.2], [2.09, 2.31, 8.59], [12.36, 10.52, 0.46], [9.03, 3.05, 9.69], [0.63, 9.99, 10.57], [9.03, 5.61, 3.21], [9.78, 0.14, 9.54], [10.97, 4.57, 8.52], [9.65, 4.15, 0.99], [4.56, 0.55, 9.61], [11.4, 4.37, 3.01], [8.55, 5.33, 7.96], [3.21, 12.63, 7.32], [0.69, 0.58, 6.92], [11.84, 9.23, 3.21], [11.55, 6.71, 4.17], [0.07, 0.54, 0.99], [12.18, 12.39, 11.22], [0.87, 4.46, 9.43], [5.78, 12.18, 7.24], [7.21, 1.28, 8.55], [8.38, 1.7, 1.1], [6.88, 5.28, 10.12], [6.87, 11.88, 4.76]]}}, "density": {"method": "The volume that VASP's r²SCAN gave after the learned potential's quench.", "known_error": "Against 31 measured amorphous metals it was 3% high on average, and its root-mean-square error in a change was 9%.", "g_per_cm3": 14.0}, "resistivity": {"method": "Calculated by the Kubo–Greenwood formula, in r²SCAN without spin, by our plane-wave PAW DFT code, at 500 eV on a shifted 3×3×3 mesh. The formula's delta function is broadened to a half-width of 0.1 eV at 1/e of its height. The conductivity is averaged over the axes. The structure is VASP's relaxed one, with no thermal motion, so the temperature enters only by the Fermi function. Spin–orbit coupling, localisation beyond the cell, and a real sample's impurities, voids and surfaces are left out.", "known_error": "It narrowly missed our bar on 93 measured amorphous metals with under 40% of Mn, Fe and Co. It was about 10% low on average, and the root-mean-square error of the logarithm was 26% (32% among films), against 53% for one constant. By a split made afterwards, the 71 that are based on transition metals give 21% against 28%, with 83% of clearly different pairs in the right order, where our bar is 85%. All ten that measure over 300 µΩ cm came out at 0.4 to 0.7 of that. Only one of the 93 held nitrogen, and none was a boride or phosphide of an early transition metal.", "at_300_k_microohm_cm": 149.0, "at_other_broadenings_microohm_cm": {"0.05 eV": 155.0, "0.2 eV": 148.0, "0.4 eV": 142.0}, "notes_on_the_results": {"cautions": ["Among the checked alloys that were calculated at 100 to 200 µΩ cm, one constant did as well as this method (22%), so a small difference from another such alloy may not be real."]}}, "density_of_states": {"method": "Our sums over the same levels, in r²SCAN without spin, by our plane-wave PAW DFT code, each broadened by exp(−x²/s²) with s = 0.15 eV, and counting both spins.", "known_error": "It wasn't checked against measurements. A measured Sommerfeld coefficient is larger than the bare one, by the electrons' coupling to vibrations and spins.", "at_the_fermi_level_per_ev_and_atom": 0.85}, "notes_on_the_results": {"caution": ["Some or all of this alloy's cells have partly unmixed, into domains about as wide as a cell. So the values can depend on the cell's size, and needn't be a uniform glass's."]}, "run_times": ["r²SCAN ground state and Kubo–Greenwood sums in our DFT code (100 atoms): 502 s on 16 vCPUs (AMD EPYC)."]}